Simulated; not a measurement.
{"formula": "YZr2Pt9", "space_group": "P4/mmm", "property": "Bader charges", "method": {"name": "r²SCAN, with Bader's analysis of the density", "program": "our DFT code", "known_error": "In our tests on over 100 crystals, our DFT code's and VASP's mean charges of an element differed by 0.01 e in the median, and by about 0.3 e at most, in perchlorates, where our DFT code's match a calculation with all the electrons."}, "notes": ["Sites are numbered by element in the order of the structure's list, and are given only where an element's atoms differ by 0.05 e or more.", "A Bader charge is not an oxidation state: in a salt it's usually smaller, and in an alloy it also counts how the atoms share the space.", "Our own script averages the atoms' charges, and gives any maximum of the density on a bond between two like atoms of a non-metal or metalloid to those atoms.", "Electrons between the atoms, as in an electride, count as an atom's unless the density has a maximum there.", "The values leave out spin–orbit coupling."], "structure": {"cell": {"a": 4.045, "c": 12.146}, "sites": [["Y", "1a", 0, 0, 0], ["Zr", "2g", 0, 0, 0.3334], ["Pt", "1c", 0.5, 0.5, 0], ["Pt", "2e", 0, 0.5, 0.5], ["Pt", "2h", 0.5, 0.5, 0.3369], ["Pt", "4i", 0, 0.5, 0.174]], "relaxed_in": "r²SCAN", "starting_structure": "a calculated one from the Alexandria database"}, "values": {"mean_charges_e": {"Y": 1.8, "Zr": 1.96, "Pt": -0.64}, "charges_of_unlike_sites_e": {"Pt1": -0.67, "Pt2": -0.64, "Pt3": -0.61, "Pt4": -0.64}, "mean_basin_volumes_Å3": {"Y": 12.2, "Zr": 11.4, "Pt": 18.2}}, "ground_state": {"method": "r²SCAN", "program": "our DFT code", "energy_above_hull_meV_per_atom": 0, "magnetic_order": "none"}, "run_times": {"this_property": ["Our DFT code, r²SCAN single point with Bader charges (12 atoms, 432 k-points): 32 s on 4 vCPUs (AMD EPYC)."]}}